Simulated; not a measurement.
{"formula": "LaCo2In5", "space_group": "Immm", "property": "magnetic moments under pressure", "method": {"name": "r²SCAN, from cells of slightly less and more volume with the shape and atoms relaxed, at 0 K", "program": "dft", "known_error": "In our tests of r²SCAN on three strongly magnetic metals, the net moment's fall with pressure was within 12% of the measured one in two of them, but three times too small in YFe₂, and in 29 crystals whose d ln m/d ln V was 1 or more, another meta-GGA found no magnetic order in half, and typically differed by a factor of two in the rest."}, "notes": ["The remaining notes are on the crystal's structure and ground state.", "r²SCAN puts the magnetic metals Cr, Fe and Co too low in energy beside many of their compounds, so one that has been made can seem unstable, most of all where that element is among its competing phases.", "r²SCAN can give a metal moments that are too large, or that the real one lacks, and can choose the wrong order."], "structure": {"cell": {"a": 4.305, "b": 7.731, "c": 10.472}, "sites": [["La", "2a", 0, 0, 0], ["Co", "4j", 0.5, 0, 0.2563], ["In", "2d", 0.5, 0, 0.5], ["In", "8l", 0, 0.1947, 0.3423]], "relaxed_in": "r²SCAN", "starting_structure": "a guess, made by putting other elements into a structure that a learned potential had relaxed, and scaling its cell"}, "values": {"log_moment_slope_with_log_volume": 1.75, "hydrostatic_bulk_modulus_GPa": 68.2}, "ground_state": {"method": "r²SCAN", "program": "dft", "energy_above_hull_meV_per_atom": 125, "magnetic_order": "antiferromagnetic"}, "notes_on_the_results": {"notes": ["With 2% less and more volume (steps of 0.02 in ln V), and the shape and atoms relaxed, in the same magnetic order, the pressure changes by +1.44 and −1.29 GPa, which is a bulk modulus of 68.2 GPa. Each 1% of volume changes a by 0.35%, b by 0.25% and c by 0.40%.", "The integral of the spin density's size, which is 0.44 μB per atom, changes by −3.65% when squeezed and by +3.36% when stretched, so d ln m/d ln V is 1.75."]}, "run_times": {"this_property": ["r²SCAN relaxation in a fixed cell, 7 runs (16 atoms, 294 k-points, spin-polarised): from 71 s (4 steps) to 1.9 min (2 steps) on 16 vCPUs, summing to 11 min."]}}